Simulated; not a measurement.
{"formula": "Sr2GeO4", "space_group": "Fddd", "property": "point defect", "of": {"defect": "C on O's site"}, "method": {"name": "HSE06 supercell at one k-point, with the atoms held where r²SCAN left them after a search in PBEsol, and corrected for its size", "program": "VASP 6.6.1, with our DFT code for the band gap and the permittivities, and pydefect 0.10.1 for the correction"}, "notes": ["Charges from +4 to −2 were calculated, in a supercell of 56 atoms whose images lie 10.5 Å apart. There, at one mean-value k-point, away from Γ, VASP relaxed 25 defect structures with PBEsol, and then, with r²SCAN, the best at each charge that the defect held. A relaxation stops, often at its first step in the second functional, once it is predicted to gain under 4 meV more in the first or 8 meV in the second, and that gain is counted. One that runs out of steps may have up to 50 meV left. The size correction (after Kumagai and Oba) uses a static permittivity of 7.5 to 9.4 by axis.", "The remaining notes are on the crystal's structure and ground state.", "The gap in r²SCAN is typically 20 to 30% too narrow, by our tests."], "caution": "Some of these results are doubtful; see the notes after them.", "values": {"host_band_gap_eV": 5.23, "stable_charges": [4, 3, 2, 1, 0, -1, -2], "further_charges_may_be_stable": true, "transition_levels": [{"charges": "+4/+3", "above_valence_band_eV": 1.37, "below_conduction_band_eV": 3.87}, {"charges": "+3/+2", "above_valence_band_eV": 1.98, "below_conduction_band_eV": 3.25}, {"charges": "+2/+1", "above_valence_band_eV": 2.58, "below_conduction_band_eV": 2.65}, {"charges": "+1/0", "above_valence_band_eV": 3.08, "below_conduction_band_eV": 2.15}, {"charges": "0/-1", "above_valence_band_eV": 3.76, "below_conduction_band_eV": 1.48}, {"charges": "-1/-2", "above_valence_band_eV": 4.9, "below_conduction_band_eV": 0.33}]}, "structure": {"origin_choice": 2, "cell": {"a": 6.574, "b": 10.463, "c": 13.05}, "sites": [["Sr", "16f", 0.125, 0.439, 0.125], ["Ge", "8a", 0.125, 0.125, 0.125], ["O", "32h", 0.0327, 0.2689, 0.4441]], "relaxed_in": "r²SCAN", "starting_structure": "a calculated one from the Alexandria database"}, "ground_state": {"method": "r²SCAN", "program": "our DFT code", "energy_above_hull_meV_per_atom": 22, "magnetic_order": "none"}, "notes_on_the_results": {"notes": ["VASP then ran HSE06 on seven of the defect's structures and on the perfect cell, with the atoms held. Those are the states that were stable in r²SCAN or might become so, and the hybrid hasn't tested any other charge. The valence-band top is the perfect cell's highest level, moved by r²SCAN's step from its k-point to the true top, and the gap of 5.2 eV is HSE06's by our DFT code.", "As the Fermi level rises through the gap, the defect's charge goes from +4 to +3, then +2, then +1, then 0, then −1, then −2. (+4/+3) lies 1.37 eV above the valence-band top and 3.87 eV below the conduction-band bottom. (+3/+2) lies 1.98 eV above the valence-band top and 3.25 eV below the conduction-band bottom. (+2/+1) lies 2.58 eV above the valence-band top and 2.65 eV below the conduction-band bottom. (+1/0) lies 3.08 eV above the valence-band top and 2.15 eV below the conduction-band bottom. (0/−1) lies 3.76 eV above the valence-band top and 1.48 eV below the conduction-band bottom. (−1/−2) lies 4.90 eV above the valence-band top and 0.33 eV below the conduction-band bottom.", "Counting from the valence-band top, the study from r²SCAN's energies, in the same gap, has (+4/+3) at 1.26 eV; (+3/+2) at 1.69 eV; (+2/+1) at 2.53 eV; (+1/0) at 2.99 eV; (0/−1) at 3.70 eV; (−1/−2) at 4.86 eV.", "At a charge of −2, it has 1 Ge at 1.83 Å and 3 Sr at 2.47 to 2.60 Å, where O had 1 Ge at 1.77 Å and 3 Sr at 2.48 to 2.57 Å. At a charge of −1, with one unpaired electron and 75% of the atoms' spin on one C, it has 1 Ge at 1.87 Å and 3 Sr at 2.52 to 2.65 Å, where O had 1 Ge at 1.77 Å and 3 Sr at 2.48 to 2.57 Å. At a charge of 0, with two unpaired electrons and 78% of the atoms' spin on one C, it has 1 Ge at 1.91 Å and 3 Sr at 2.58 to 2.71 Å, where O had 1 Ge at 1.77 Å and 3 Sr at 2.48 to 2.57 Å. At a charge of +1, with one unpaired electron and 83% of the atoms' spin on one C, one O and one Ge, it has 1 O at 1.21 Å and 1 Sr at 2.71 Å, where O had 1 Ge at 1.77 Å and 3 Sr at 2.48 to 2.57 Å (of which 2 Sr are now 3.31 to 4.59 Å away and 1 Ge is now 2.17 Å away), and lies 1.9 Å off the site, and one Sr atom has moved 1.0 Å away from the defect's site. At a charge of +2, it has 1 O at 1.17 Å and 1 Sr at 2.71 Å, where O had 1 Ge at 1.77 Å and 3 Sr at 2.48 to 2.57 Å (of which 2 Sr are now 3.10 to 4.36 Å away and 1 Ge is now 2.41 Å away), and lies 1.7 Å off the site, and one Ge atom has moved 1.1 Å off its site.", "At a charge of +3, HSE06 leaves a force of 0.8 eV/Å, net of any in the perfect cell, on an atom, so that state might gain up to some tenths of an eV by relaxing.", "At a charge of +4 at least one starting structure didn't settle, or rearranged the whole cell, and is left out.", "No charge more positive than +4 was calculated, though it may reach one, so a level may be missing. Each charge's spin was chosen at a k-point that splits degenerate levels, and in PBEsol unless another came close there, so a higher one may be the true one. Only the nearest neighbours are listed, so longer bonds may be left out.", "HSE06 often makes so wide a gap too narrow, by a few tenths of an eV or, in the widest, by over 2 eV, so levels may lie further from one edge or both than is given, and one just inside the true gap may be missed.", "The remaining notes are on the crystal's structure and ground state.", "The crystal lies 22 meV per atom above another structure of this formula, one from the Materials Project in space group Pna2_1."], "on_the_method": {"known_error": "Only two deep acceptors' levels were checked, which were 0.06 and 0.13 eV deeper than measured."}}, "run_times": {"this_property": ["Our DFT code, r²SCAN single point (14 atoms, 45 k-points): 10 s on 4 vCPUs (AMD EPYC).", "Our DFT code, HSE06 single point with band energies (14 atoms, 3×3×3 k-mesh, bands at 2 k-points): 27 s on 16 vCPUs (AMD EPYC).", "Our DFT code, r²SCAN single point with band energies (14 atoms, 5×5×5 k-mesh, bands at 4 k-points): 11 s on 4 vCPUs (AMD EPYC).", "Our DFT code, r²SCAN DFPT Γ-point phonons, permittivity and Born charges with their ground state (14 atoms, 45 k-points, further k-points of its own for the field's response): 28 s on 16 vCPUs (AMD EPYC).", "pydefect, finite-size charge corrections, 32 runs: 2 to 3 s each on 4 vCPUs, summing to 81 s.", "Its runs, timed or not, include those on the perfect crystal, and the semilocal search for the defect's structures."]}}